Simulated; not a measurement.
{"formula": "Pu", "space_group": "P2_1/m", "property": "a calculation that gave no result", "of": {"calculation": "a metal's optical spectrum", "settings": {"wavelength": 633, "thickness": 10, "windows": true}}, "method": {"name": "a metal's optical spectrum, for the crystal as relaxed in r²SCAN", "program": "dft"}, "notes": ["The remaining notes are on the crystal's structure and ground state.", "A partly filled 5f shell has several states in r²SCAN, and a calculation can end in one that is up to 0.1 eV per atom above the lowest, with another gap and another ranking of the magnetic orders. In our tests, r²SCAN's volumes for metals with moments on plutonium ran from 6% too small to 10% too large.", "The ground state's moments on plutonium are the spins alone, without the orbital moments that spin–orbit coupling brings. The real moments on plutonium, and their order, may be quite different, and in many such metals they vanish.", "DFT can miss strong correlation in the 5f bands of plutonium, so the real states at the Fermi level may be quite different.", "r²SCAN can give a metal moments that are too large, or that the real one lacks, and can choose the wrong order."], "caution": "The crystal's structure or ground state is in some doubt; see the notes after the results.", "structure": {"cell": {"a": 6.382, "b": 4.72, "c": 13.307, "beta": 103.68}, "sites": [["Pu", "2e", -0.2218, 0.25, 0.3119], ["Pu", "2e", 0.0333, 0.25, 0.8091], ["Pu", "2e", 0.1542, 0.25, 0.0636], ["Pu", "2e", 0.4084, 0.25, 0.5629], ["Pu", "2e", 0.2774, 0.25, 0.3127], ["Pu", "2e", 0.6514, 0.25, 0.064], ["Pu", "2e", 0.5363, 0.25, 0.8145], ["Pu", "2e", 0.9032, 0.25, 0.5597]], "relaxed_in": "r²SCAN", "starting_structure": "a measured one from the Crystallography Open Database"}, "ground_state": {"method": "r²SCAN", "program": "dft", "energy_above_hull_meV_per_atom": 0, "magnetic_order": "antiferromagnetic"}, "notes_on_the_results": {"notes": ["It was stopped before it finished.", "The remaining notes are on the crystal's structure and ground state.", "The crystal's relaxation moved far from the starting structure.", "Its volume ends 21% larger and its cell's c ends 21% longer than in the measured structure from which it began, which is beyond the usual error.", "The crystal's structure is within 0.1 Å of space group I4/mmm."]}, "run_times": {"this_calculation": ["r²SCAN single point with independent-particle optics, unfinished (16 atoms, 240 k-points, 300 empty bands, spin-polarised): 7.5 h on 16 vCPUs (AMD EPYC)."]}}